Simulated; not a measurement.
{"formula": "VFeCo2", "space_group": "P4/mmm", "property": "electric field gradients and quadrupole couplings", "method": {"name": "r²SCAN", "program": "dft", "known_error": "In our tests on 74 crystals, none a known magnet or with a U, 83 quadrupole couplings lay typically 10% from the measured ones, but small ones can be far off, and in four salts with nearly degenerate d orbitals Fe's Mössbauer splittings were mostly 1.6 to 3 times too large."}, "notes": ["The gradients are for atoms at rest. Vzz is the tensor's principal value of largest size. A coupling is the size of eQVzz/h, for the isotope's tabulated quadrupole moment Q (Stone, IAEA, INDC(NDS)-0833, 2021).", "The gradients are those of the magnetic state, whose order, uneven filling of the orbitals or slight distortion can give a site a gradient or an asymmetry that the structure's symmetry forbids. Where it makes a site's atoms differ, the largest is given. An NQR line leaves out the hyperfine field of that order, which would split it.", "The remaining notes are on the crystal's structure and ground state.", "r²SCAN puts the magnetic metals Cr, Fe and Co too low in energy beside many of their compounds, so one that has been made can seem unstable, most of all where that element is among its competing phases.", "r²SCAN can give a metal moments that are too large, or that the real one lacks, and can choose the wrong order."], "caution": "Some of these results are doubtful; see the notes after them.", "structure": {"cell": {"a": 3.581, "c": 3.512}, "sites": [["V", "1a", 0, 0, 0], ["Fe", "1c", 0.5, 0.5, 0], ["Co", "2e", 0, 0.5, 0.5]], "relaxed_in": "r²SCAN", "starting_structure": "a calculated one from the Alexandria database"}, "values": {"sites": {"V": {"Vzz_1e21_V_per_m2": 0.81, "asymmetry": 0.0, "Vzz_axis": "along c", "isotope": "51V", "quadrupole_coupling_size_MHz": 1.02, "highest_NQR_line_MHz": 0.218}, "Fe": {"Vzz_1e21_V_per_m2": -0.1, "asymmetry": 0.0}, "Co": {"Vzz_1e21_V_per_m2": -1.42, "asymmetry": 0.24, "isotope": "59Co", "quadrupole_coupling_size_MHz": 14.4, "highest_NQR_line_MHz": 3.07}}}, "ground_state": {"method": "r²SCAN", "program": "dft", "energy_above_hull_meV_per_atom": 147, "magnetic_order": "ferrimagnetic"}, "notes_on_the_results": {"notes": ["By Löwdin's projections, V's d orbitals hold 3.94 electrons, and dxy + dx²−y² − (dxz + dyz)/2 − dz² is +0.05, with z along the axis of Vzz. These counts move charge from anions to cations, so they compare only between sites with like neighbours, and to about 0.03 electron. A positive imbalance makes Vzz more positive, but uneven p orbitals, which aren't counted, often outweigh it.", "At Fe and Co, a coarser mesh of k-points may change the gradient by up to a quarter, or by 0.04 × 10²¹ V/m² where it is small."]}, "run_times": {"this_property": ["r²SCAN single point with electric field gradients, 2 runs (4 atoms, spin-polarised): 45 s (8,192 k-points) and 1.8 min (21,296 k-points) on 16 vCPUs (AMD EPYC).", "r²SCAN single point (4 atoms, 4,394 k-points, spin-polarised): 95 s on 4 vCPUs (AMD EPYC).", "Together these used 47 vCPU-minutes."]}}